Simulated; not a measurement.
{"material": "amorphous Al₀.₅Ti₀.₅O₁.₅N₀.₁₇ on 3C-SiC", "family": "amorphous insulators on silicon, germanium and other cubic channels", "design": {"channel": "3C-SiC", "host": "Ti", "guest": "Al", "share": 0.5, "nitrogen": 0.1}, "what": "one cell of amorphous Al₀.₅Ti₀.₅O₁.₅N₀.₁₇", "formula": "Al21Ti21N7O63", "method": "Quenched from the melt with the learned potential PET-MAD, which also gave the vibrations, and relaxed with its cell in r²SCAN (our DFT code). The gap with vibrations is from one snapshot, so its difference from the gap at rest is noisy. A gap is at Γ. It passes over one filled level for every 20 anions, and up to as many empty ones that are spread over fewer than ten atoms. The optical permittivity is from r²SCAN in VASP.", "check_against_measurements": {"summary": "This method failed its check, against internal photoemission from one group on 12 channels and photoemission from seven groups on silicon. Between channels, a change in the insulator's conduction edge over the channel's valence edge was 0.68 eV off (root mean square), where 0.5 was allowed and predicting no change gives 0.70. A change of insulator was 0.69 eV off for electrons, against 0.64, and 0.87 for holes, against 0.92. Without silica, both were about twice as far off as predicting no change. Against internal photoemission, the conduction edges of insulators other than silica lay 0.5 eV too low on silicon, on average, and 0.5 eV too high on germanium. Barriers for holes were 0.7 eV too high on average, and Al₂O₃'s and HfO₂'s on silicon 0.9 to 2.3 eV too high. Nine of the alloy channels weren't compared, SiGe among them. The channel's gap, which the barrier for electrons subtracts, is unchecked, as are the density, the permittivity and the bonds.", "properties": {}}, "caveats": ["By our own rule, a cell is partly crystallised if its cations' strongest Bragg peak is over half a perfect crystal's. Glassy ones have 0.15 to 0.4 of it, and some lie between.", "The hybrid's gaps of these glasses can miss those of real films by about 2 eV either way. Silica's is 9.9 eV against a measured 8.9 (Afanas'ev and Stesmans, 2000)."], "quench_ps": 13.8, "partly_crystallised": false, "density_g_cm3": 3.112, "optical_permittivity_zz": 3.907, "gap_ev": {"r2scan": 2.896, "hse06": 3.971, "dielectric_dependent_pbe0": 4.783, "dielectric_dependent_pbe0_with_vibrations": 4.611}, "cations": {"Al": {"anions_around": 4.429, "median_bond_angstrom": 1.813}, "Ti": {"anions_around": 5.048, "median_bond_angstrom": 1.929}}, "largest_force_left_ev_angstrom": 0.038, "structure_from_learned_potential": {"lattice_angstrom": [[11.28, 0.0, 0.0], [0.0, 11.28, 0.0], [0.0, 0.0, 11.28]], "sites_fractional": [["O", 0.7471, 0.9582, 0.2714], ["O", 0.4286, 0.4532, 0.2455], ["O", 0.9607, 0.3296, 0.225], ["Al", 0.356, 0.465, 0.8099], ["O", 0.8604, 0.2567, 0.6181], ["Ti", 0.6918, 0.2412, 0.9911], ["Ti", 0.5419, 0.4783, 0.1447], ["O", 0.2658, 0.1481, 0.2021], ["Ti", 0.3648, 0.0145, 0.197], ["O", 0.9512, 0.5553, 0.661], ["O", 0.9107, 0.5737, 0.9174], ["O", 0.7109, 0.0766, 0.7094], ["N", 0.7921, 0.3688, 0.0686], ["O", 0.7409, 0.6647, 0.358], ["O", 0.6863, 0.589, 0.0175], ["Ti", 0.226, 0.4246, 0.5866], ["Al", 0.5628, 0.3558, 0.7077], ["Ti", 0.9501, 0.2893, 0.0464], ["O", 0.3088, 0.57, 0.5308], ["Ti", 0.9644, 0.5112, 0.5018], ["O", 0.8992, 0.55, 0.1836], ["Al", 0.9002, 0.648, 0.3163], ["Al", 0.3736, 0.523, 0.3826], ["Al", 0.3986, 0.7325, 0.1878], ["O", 0.5239, 0.9722, 0.663], ["O", 0.6598, 0.4853, 0.2584], ["O", 0.6022, 0.8601, 0.4428], ["O", 0.2988, 0.7518, 0.0611], ["Al", 0.4432, 0.2534, 0.9578], ["O", 0.6488, 0.375, 0.5524], ["N", 0.5412, 0.128, 0.9109], ["O", 0.2915, 0.2601, 0.0048], ["Al", 0.8732, 0.9068, 0.1807], ["O", 0.3257, 0.8677, 0.8335], ["N", 0.2712, 0.2779, 0.6502], ["O", 0.9189, 0.0201, 0.7855], ["Ti", 0.1879, 0.1509, 0.7383], ["O", 0.1438, 0.8273, 0.375], ["Al", 0.29, 0.7939, 0.3969], ["N", 0.6699, 0.0986, 0.4636], ["O", 0.8324, 0.4488, 0.4213], ["Al", 0.8411, 0.7031, 0.6111], ["O", 0.9276, 0.6816, 0.4803], ["O", 0.5493, 0.3308, 0.0504], ["O", 0.6839, 0.1059, 0.09], ["Ti", 0.6532, 0.9571, 0.5576], ["Al", 0.2171, 0.6328, 0.0002], ["Al", 0.319, 0.8879, 0.9824], ["Al", 0.4457, 0.6105, 0.599], ["N", 0.2989, 0.0514, 0.6753], ["O", 0.7177, 0.6086, 0.5931], ["O", 0.6904, 0.2961, 0.8058], ["Ti", 0.371, 0.1641, 0.5816], ["O", 0.7625, 0.782, 0.1446], ["Al", 0.9942, 0.1702, 0.282], ["Ti", 0.002, 0.631, 0.8058], ["O", 0.3209, 0.8376, 0.5381], ["O", 0.5033, 0.0825, 0.2458], ["O", 0.1434, 0.5503, 0.1078], ["O", 0.1105, 0.2017, 0.3897], ["O", 0.5156, 0.5672, 0.4585], ["O", 0.0668, 0.3847, 0.5381], ["O", 0.1236, 0.1147, 0.901], ["O", 0.5499, 0.7895, 0.2108], ["Ti", 0.0092, 0.8922, 0.3936], ["Al", 0.5601, 0.0992, 0.7537], ["O", 0.069, 0.3683, 0.9879], ["O", 0.1311, 0.6792, 0.8808], ["O", 0.6301, 0.8624, 0.9613], ["O", 0.3489, 0.8758, 0.2733], ["O", 0.4752, 0.4932, 0.6977], ["Ti", 0.6755, 0.8047, 0.3073], ["O", 0.337, 0.6632, 0.3167], ["Al", 0.0622, 0.4709, 0.2189], ["O", 0.3502, 0.1544, 0.4199], ["Ti", 0.8137, 0.1896, 0.7563], ["O", 0.9898, 0.9394, 0.5437], ["O", 0.0361, 0.1566, 0.1107], ["Ti", 0.3822, 0.872, 0.6813], ["O", 0.9321, 0.7663, 0.7327], ["O", 0.0627, 0.1518, 0.646], ["O", 0.4863, 0.6272, 0.0985], ["Ti", 0.9665, 0.0552, 0.9365], ["Ti", 0.7918, 0.3869, 0.2451], ["O", 0.4456, 0.9506, 0.0619], ["N", 0.8626, 0.1912, 0.9303], ["Al", 0.9145, 0.9137, 0.6746], ["O", 0.2241, 0.4936, 0.7319], ["Ti", 0.7464, 0.2443, 0.4735], ["O", 0.9747, 0.0114, 0.2788], ["O", 0.9022, 0.1969, 0.4155], ["O", 0.7792, 0.8581, 0.6077], ["O", 0.295, 0.3884, 0.4224], ["O", 0.1876, 0.3642, 0.2076], ["Al", 0.19, 0.1389, 0.053], ["Al", 0.0087, 0.2313, 0.5266], ["Ti", 0.6736, 0.5251, 0.4698], ["Al", 0.8274, 0.5339, 0.0404], ["O", 0.9303, 0.7955, 0.2791], ["Al", 0.2147, 0.4021, 0.0524], ["O", 0.3031, 0.5026, 0.9569], ["Ti", 0.6336, 0.7369, 0.06], ["O", 0.4677, 0.736, 0.681], ["O", 0.0379, 0.5484, 0.3539], ["O", 0.5148, 0.2129, 0.656], ["Ti", 0.2526, 0.2541, 0.3341], ["Al", 0.5837, 0.0047, 0.0078], ["O", 0.4479, 0.343, 0.8349], ["N", 0.7157, 0.2544, 0.3003], ["Ti", 0.6558, 0.0984, 0.287], ["O", 0.2362, 0.9902, 0.0631], ["O", 0.9211, 0.9447, 0.0381]]}, "structure_after_r2scan": {"lattice_angstrom": [[11.652, -0.148, 0.073], [-0.148, 11.275, -0.137], [0.073, -0.137, 10.879]], "sites_fractional": [["O", 0.7554, 0.9568, 0.2707], ["O", 0.4327, 0.453, 0.2373], ["O", 0.9633, 0.3378, 0.2201], ["Al", 0.3675, 0.4673, 0.8166], ["O", 0.869, 0.2555, 0.6239], ["Ti", 0.6872, 0.2422, 0.9921], ["Ti", 0.5499, 0.4825, 0.141], ["O", 0.2708, 0.1391, 0.1878], ["Ti", 0.3767, 0.03, 0.2501], ["O", 0.9812, 0.5432, 0.6776], ["O", 0.9013, 0.5893, 0.9239], ["O", 0.7016, 0.071, 0.7195], ["N", 0.7931, 0.3724, 0.0641], ["O", 0.7427, 0.6706, 0.3689], ["O", 0.6739, 0.5788, 0.0204], ["Ti", 0.2312, 0.419, 0.5835], ["Al", 0.5648, 0.3573, 0.7116], ["Ti", 0.9508, 0.2982, 0.0379], ["O", 0.3208, 0.5598, 0.5333], ["Ti", 0.9669, 0.5088, 0.5139], ["O", 0.8818, 0.5549, 0.1906], ["Al", 0.8987, 0.6483, 0.3257], ["Al", 0.3818, 0.5178, 0.3796], ["Al", 0.4037, 0.7381, 0.1939], ["O", 0.5151, 0.9812, 0.6513], ["O", 0.6592, 0.4799, 0.2661], ["O", 0.6027, 0.8664, 0.4419], ["O", 0.2995, 0.7544, 0.0721], ["Al", 0.4393, 0.2529, 0.9622], ["O", 0.6541, 0.3749, 0.5602], ["N", 0.5275, 0.127, 0.9144], ["O", 0.2872, 0.2612, 0.9966], ["Al", 0.8727, 0.9009, 0.1751], ["O", 0.3394, 0.8647, 0.8418], ["N", 0.274, 0.2674, 0.635], ["O", 0.9155, 0.0304, 0.7745], ["Ti", 0.1863, 0.1486, 0.7256], ["O", 0.1488, 0.8214, 0.3512], ["Al", 0.282, 0.7852, 0.4034], ["N", 0.6842, 0.1044, 0.4687], ["O", 0.8321, 0.4467, 0.4306], ["Al", 0.8217, 0.7178, 0.6068], ["O", 0.9215, 0.6699, 0.4934], ["O", 0.5515, 0.3297, 0.0539], ["O", 0.6729, 0.1034, 0.0892], ["Ti", 0.6542, 0.9663, 0.5608], ["Al", 0.2163, 0.6356, 0.0065], ["Al", 0.3056, 0.8937, 0.9948], ["Al", 0.454, 0.6086, 0.6006], ["N", 0.301, 0.049, 0.6716], ["O", 0.714, 0.6091, 0.606], ["O", 0.6876, 0.2898, 0.8133], ["Ti", 0.3748, 0.1552, 0.5738], ["O", 0.7599, 0.7783, 0.1374], ["Al", 0.9942, 0.1715, 0.2711], ["Ti", 0.9967, 0.645, 0.8126], ["O", 0.2912, 0.8191, 0.5569], ["O", 0.5193, 0.0876, 0.2676], ["O", 0.1421, 0.5471, 0.1123], ["O", 0.1113, 0.1977, 0.3772], ["O", 0.5218, 0.5593, 0.4575], ["O", 0.0737, 0.3827, 0.5311], ["O", 0.1148, 0.1309, 0.8856], ["O", 0.5539, 0.7967, 0.2123], ["Ti", 0.0243, 0.8986, 0.3761], ["Al", 0.5547, 0.1033, 0.7531], ["O", 0.0698, 0.3722, 0.9754], ["O", 0.1297, 0.6794, 0.8861], ["O", 0.6029, 0.8643, 0.9676], ["O", 0.3616, 0.8759, 0.2962], ["O", 0.486, 0.5002, 0.7071], ["Ti", 0.6802, 0.8059, 0.3087], ["O", 0.3412, 0.6592, 0.3209], ["Al", 0.071, 0.4656, 0.2267], ["O", 0.3397, 0.1272, 0.4015], ["Ti", 0.8124, 0.1812, 0.76], ["O", 0.9981, 0.9282, 0.534], ["O", 0.0352, 0.1632, 0.1007], ["Ti", 0.381, 0.8698, 0.6828], ["O", 0.9209, 0.7693, 0.7289], ["O", 0.0687, 0.1399, 0.6269], ["O", 0.4875, 0.6318, 0.1], ["Ti", 0.9683, 0.0586, 0.9351], ["Ti", 0.795, 0.3944, 0.2436], ["O", 0.4196, 0.9715, 0.0826], ["N", 0.8597, 0.1883, 0.9327], ["Al", 0.9178, 0.9157, 0.6665], ["O", 0.2408, 0.4787, 0.7352], ["Ti", 0.7586, 0.2513, 0.4754], ["O", 0.976, 0.0121, 0.2646], ["O", 0.9086, 0.2003, 0.4099], ["O", 0.7815, 0.8699, 0.5994], ["O", 0.3076, 0.3762, 0.4163], ["O", 0.1881, 0.3591, 0.2049], ["Al", 0.1882, 0.1318, 0.0401], ["Al", 0.0121, 0.2325, 0.5228], ["Ti", 0.6751, 0.5226, 0.473], ["Al", 0.8155, 0.5414, 0.0432], ["O", 0.9287, 0.7952, 0.2811], ["Al", 0.2123, 0.4012, 0.0438], ["O", 0.3047, 0.5082, 0.9626], ["Ti", 0.6259, 0.7361, 0.0573], ["O", 0.4773, 0.7453, 0.6665], ["O", 0.0349, 0.5502, 0.358], ["O", 0.5126, 0.2152, 0.6529], ["Ti", 0.2491, 0.2494, 0.3222], ["Al", 0.5584, 0.0069, 0.0169], ["O", 0.4521, 0.3456, 0.8396], ["N", 0.7295, 0.2539, 0.2985], ["Ti", 0.6713, 0.0981, 0.2851], ["O", 0.1909, 0.9789, 0.029], ["O", 0.9144, 0.9431, 0.0275]]}, "run_times": ["r²SCAN and HSE06 on the channel's crystal in our DFT code (8 atoms): 9 s on 16 vCPUs (AMD EPYC).", "melt, quench and vibrations of the glass with PET-MAD, 6 runs (112 atoms): 2,227 to 2,305 s each on 4 vCPUs (AMD EPYC).", "r²SCAN relaxation of the glass in our DFT code, 6 runs (112 atoms): 220 to 938 s each on 16 vCPUs (AMD EPYC).", "levels of the glass in our DFT code, once with HSE06 and twice with dielectric-dependent PBE0, 6 runs (112 atoms): 280 to 652 s each on 16 vCPUs (AMD EPYC).", "melt and quench of the insulator on the channel with PET-MAD, 10 runs (240 atoms): 618 to 1,605 s each on 16 vCPUs (AMD EPYC, Intel Xeon).", "r²SCAN relaxation of the stack in our DFT code, 10 runs (240 atoms): 84 to 164 s each on 16 vCPUs (AMD EPYC, Intel Xeon)."]}